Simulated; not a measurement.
{"material": "amorphous Hf₀.₉Y₀.₁O₁.₁₉N₀.₅₁ on 4H-SiC", "family": "amorphous insulators on GaN and silicon carbide", "design": {"channel": "4H-SiC", "host": "Hf", "guest": "Y", "share": 0.1, "nitrogen": 0.3}, "what": "one cell of amorphous Hf₀.₉Y₀.₁O₁.₁₉N₀.₅₁", "formula": "Hf35Y4N20O46", "method": "Quenched from the melt with the learned potential PET-MAD, which also gave the vibrations, and relaxed with its cell in r²SCAN (our DFT code). The gap with vibrations is from one snapshot, so its difference from the gap at rest is noisy. A gap is at Γ. It passes over one filled level for every 20 anions, and up to as many empty ones that are spread over fewer than ten atoms. The optical permittivity is from r²SCAN in VASP.", "check_against_measurements": {"summary": "Barriers for holes were compared with 18 photoemission values from three groups, mostly of simple oxides on GaN. A change of insulator within one group's values was 0.63 eV off, against 1.03 eV for predicting no change, but among the metal oxides alone it was hardly better than predicting no change. Barriers for electrons failed the same check (1.6 eV off, no better than no change), and oxynitrides, the interface's own dipole and the other properties are unchecked.", "properties": {"barrier for holes": {"bar": "missed, with an error in a change of 0.63 eV, where 0.5 was allowed and predicting no change gives 1.03", "least_change_taken_as_resolved": "0.65 eV"}}, "failed": {"barrier for electrons": "an error in a change of 1.63 eV, against a bar of 0.50 and 1.60 for predicting no change"}}, "known_limit": "Against 12 measured cases on GaN and SiC, ten of this method's conduction edges were within about 0.8 eV, as often high as low. MgO's was about 3 eV too low, and that of an oxide of Al and Ti 1.5 eV too high. So a change in the barrier for electrons between insulators was no better than predicting none.", "caveats": ["By our own rule, a cell is partly crystallised if its cations' strongest Bragg peak is over half a perfect crystal's. Glassy ones have 0.15 to 0.4 of it, and some lie between.", "The hybrid's gaps of these glasses can miss those of real films by about 2 eV either way. Silica's is 9.9 eV against a measured 8.9 (Afanas'ev and Stesmans, 2000), and MgO's barriers on GaN are 2.3 eV for holes and 0.1 for electrons, against a measured 1.2 and 2.8 (Supardan and colleagues, 2019)."], "quench_ps": 13.8, "partly_crystallised": false, "density_g_cm3": 9.239, "optical_permittivity_zz": 5.163, "gap_ev": {"r2scan": 3.482, "hse06": 4.307, "dielectric_dependent_pbe0": 4.598, "dielectric_dependent_pbe0_with_vibrations": 4.265}, "cations": {"Hf": {"anions_around": 6.171, "median_bond_angstrom": 2.129}, "Y": {"anions_around": 7.0, "median_bond_angstrom": 2.342}}, "largest_force_left_ev_angstrom": 0.025, "structure_from_learned_potential": {"lattice_angstrom": [[11.138, 0.0, 0.0], [0.0, 11.138, 0.0], [0.0, 0.0, 11.138]], "sites_fractional": [["O", 0.5202, 0.467, 0.4438], ["O", 0.7391, 0.3899, 0.5731], ["O", 0.8319, 0.3604, 0.8756], ["O", 0.3593, 0.5975, 0.5179], ["O", 0.3097, 0.1924, 0.0105], ["O", 0.7924, 0.1111, 0.8696], ["Hf", 0.6084, 0.0552, 0.8831], ["Hf", 0.1248, 0.5769, 0.1544], ["Hf", 0.33, 0.766, 0.1195], ["Hf", 0.5954, 0.8558, 0.3248], ["Hf", 0.322, 0.8461, 0.8465], ["Hf", 0.3069, 0.0669, 0.6227], ["Hf", 0.1816, 0.0909, 0.8888], ["N", 0.7453, 0.4838, 0.298], ["O", 0.9089, 0.0761, 0.2169], ["O", 0.4735, 0.0125, 0.6119], ["Hf", 0.8749, 0.2724, 0.5369], ["N", 0.687, 0.9337, 0.7574], ["O", 0.2526, 0.4463, 0.0139], ["Hf", 0.9323, 0.2087, 0.9267], ["O", 0.8801, 0.8634, 0.9391], ["O", 0.8278, 0.2511, 0.0827], ["Hf", 0.5978, 0.3763, 0.2995], ["Hf", 0.1604, 0.3012, 0.0836], ["O", 0.276, 0.1202, 0.4517], ["O", 0.1888, 0.4141, 0.2602], ["N", 0.6428, 0.6886, 0.7045], ["O", 0.9311, 0.8011, 0.4052], ["O", 0.9388, 0.2285, 0.7004], ["Y", 0.3897, 0.3365, 0.8902], ["Hf", 0.5167, 0.6112, 0.8392], ["Hf", 0.6536, 0.5611, 0.5634], ["O", 0.6161, 0.0595, 0.0617], ["Hf", 0.6808, 0.3469, 0.9814], ["O", 0.2307, 0.9774, 0.7528], ["O", 0.884, 0.6596, 0.8199], ["N", 0.2306, 0.3699, 0.5083], ["O", 0.3899, 0.796, 0.3988], ["Hf", 0.2066, 0.5721, 0.8682], ["O", 0.2968, 0.6226, 0.2286], ["O", 0.492, 0.2493, 0.5656], ["N", 0.9886, 0.5616, 0.2812], ["Y", 0.4396, 0.1089, 0.148], ["Hf", 0.8891, 0.4056, 0.2161], ["O", 0.1738, 0.1865, 0.2394], ["O", 0.9477, 0.878, 0.6691], ["N", 0.2123, 0.9016, 0.5326], ["Hf", 0.7358, 0.1217, 0.193], ["N", 0.9621, 0.3115, 0.3616], ["N", 0.3599, 0.6919, 0.9453], ["Hf", 0.8659, 0.0425, 0.7079], ["N", 0.1767, 0.9031, 0.9636], ["O", 0.7112, 0.9625, 0.2575], ["Hf", 0.0364, 0.8024, 0.8842], ["N", 0.3057, 0.9501, 0.1743], ["O", 0.5977, 0.6945, 0.4387], ["O", 0.5417, 0.4671, 0.9538], ["N", 0.3081, 0.4645, 0.7553], ["N", 0.0662, 0.647, 0.9882], ["N", 0.4837, 0.0189, 0.3376], ["Hf", 0.2778, 0.2776, 0.3566], ["N", 0.1663, 0.7252, 0.7552], ["N", 0.5767, 0.2372, 0.8541], ["O", 0.7276, 0.1538, 0.6074], ["O", 0.0715, 0.1179, 0.0469], ["O", 0.1108, 0.9716, 0.3287], ["Hf", 0.6212, 0.2979, 0.6817], ["Hf", 0.8446, 0.6565, 0.3516], ["Hf", 0.6439, 0.6188, 0.1226], ["Hf", 0.5806, 0.0972, 0.4722], ["N", 0.0538, 0.4907, 0.7973], ["O", 0.4334, 0.2698, 0.2827], ["Hf", 0.0238, 0.9121, 0.5023], ["Hf", 0.7487, 0.7769, 0.8481], ["O", 0.7296, 0.7302, 0.2324], ["Hf", 0.1263, 0.9505, 0.1404], ["O", 0.6832, 0.2064, 0.3555], ["Hf", 0.4386, 0.6224, 0.3504], ["O", 0.4991, 0.7502, 0.1968], ["N", 0.5468, 0.4664, 0.6982], ["O", 0.1097, 0.2679, 0.8943], ["Hf", 0.254, 0.7325, 0.5889], ["Y", 0.1232, 0.3371, 0.701], ["O", 0.1193, 0.6282, 0.5107], ["Hf", 0.305, 0.9505, 0.3654], ["N", 0.0157, 0.4141, 0.076], ["O", 0.7726, 0.5023, 0.0528], ["O", 0.1439, 0.7708, 0.1707], ["O", 0.6111, 0.2806, 0.1375], ["O", 0.5181, 0.5187, 0.2126], ["O", 0.9881, 0.4222, 0.5679], ["Hf", 0.3881, 0.4353, 0.592], ["O", 0.4106, 0.7782, 0.6949], ["O", 0.8236, 0.6124, 0.5262], ["O", 0.4453, 0.9726, 0.8913], ["Hf", 0.0875, 0.4651, 0.4219], ["Hf", 0.9371, 0.5154, 0.9323], ["Hf", 0.0153, 0.1345, 0.3363], ["N", 0.9523, 0.0839, 0.506], ["N", 0.629, 0.7008, 0.9573], ["O", 0.2781, 0.1988, 0.7459], ["Y", 0.9796, 0.6141, 0.653], ["O", 0.6531, 0.9272, 0.4913], ["O", 0.0126, 0.059, 0.8258], ["Hf", 0.5778, 0.8492, 0.6366]]}, "structure_after_r2scan": {"lattice_angstrom": [[11.131, -0.125, -0.263], [-0.125, 11.128, -0.048], [-0.263, -0.048, 11.062]], "sites_fractional": [["O", 0.5184, 0.4657, 0.445], ["O", 0.7375, 0.3902, 0.5718], ["O", 0.8179, 0.3607, 0.8661], ["O", 0.3633, 0.5911, 0.5225], ["O", 0.3075, 0.1926, 0.0151], ["O", 0.7931, 0.1091, 0.8643], ["Hf", 0.6105, 0.0517, 0.8859], ["Hf", 0.1206, 0.5803, 0.1538], ["Hf", 0.3218, 0.7716, 0.1202], ["Hf", 0.6083, 0.8592, 0.3257], ["Hf", 0.3232, 0.8476, 0.8476], ["Hf", 0.3124, 0.0737, 0.6252], ["Hf", 0.1799, 0.0933, 0.889], ["N", 0.7454, 0.4843, 0.2932], ["O", 0.9169, 0.0732, 0.2075], ["O", 0.4742, 0.0087, 0.6145], ["Hf", 0.8644, 0.2715, 0.5244], ["N", 0.6839, 0.9278, 0.7598], ["O", 0.2551, 0.4445, 0.0113], ["Hf", 0.9311, 0.2141, 0.9198], ["O", 0.8872, 0.8609, 0.9426], ["O", 0.8276, 0.2514, 0.0767], ["Hf", 0.5972, 0.3769, 0.3016], ["Hf", 0.1612, 0.3043, 0.0835], ["O", 0.2903, 0.1201, 0.4487], ["O", 0.1925, 0.4143, 0.2603], ["N", 0.6386, 0.685, 0.7064], ["O", 0.9382, 0.7965, 0.4081], ["O", 0.9302, 0.2328, 0.6971], ["Y", 0.3875, 0.3355, 0.8958], ["Hf", 0.5114, 0.608, 0.8333], ["Hf", 0.6533, 0.5601, 0.5653], ["O", 0.6284, 0.0589, 0.0652], ["Hf", 0.6796, 0.3464, 0.9832], ["O", 0.2414, 0.9856, 0.7584], ["O", 0.8825, 0.6598, 0.8098], ["N", 0.2292, 0.3611, 0.5094], ["O", 0.3626, 0.7852, 0.4132], ["Hf", 0.2106, 0.5751, 0.8691], ["O", 0.2923, 0.6244, 0.2246], ["O", 0.4936, 0.247, 0.5724], ["N", 0.9887, 0.559, 0.2781], ["Y", 0.4427, 0.0974, 0.1425], ["Hf", 0.8854, 0.4085, 0.2047], ["O", 0.1713, 0.1885, 0.2417], ["O", 0.9469, 0.879, 0.6684], ["N", 0.214, 0.9103, 0.5403], ["Hf", 0.7447, 0.1258, 0.1989], ["N", 0.9535, 0.3075, 0.3509], ["N", 0.3562, 0.6957, 0.95], ["Hf", 0.8617, 0.0412, 0.7022], ["N", 0.1765, 0.9041, 0.9631], ["O", 0.7248, 0.9688, 0.2685], ["Hf", 0.0365, 0.8047, 0.8745], ["N", 0.2975, 0.9538, 0.1779], ["O", 0.5891, 0.7026, 0.4486], ["O", 0.5424, 0.4691, 0.9614], ["N", 0.3223, 0.4781, 0.7613], ["N", 0.0685, 0.6473, 0.9819], ["N", 0.4875, 0.0076, 0.3353], ["Hf", 0.2857, 0.2773, 0.3556], ["N", 0.1668, 0.7275, 0.7492], ["N", 0.5734, 0.2331, 0.8591], ["O", 0.7242, 0.1514, 0.6068], ["O", 0.0696, 0.1208, 0.0414], ["O", 0.1101, 0.9718, 0.3302], ["Hf", 0.6309, 0.2983, 0.6916], ["Hf", 0.8469, 0.6522, 0.3495], ["Hf", 0.6385, 0.6113, 0.1194], ["Hf", 0.5783, 0.0991, 0.4763], ["N", 0.0524, 0.4888, 0.7911], ["O", 0.4383, 0.2604, 0.2812], ["Hf", 0.0263, 0.9167, 0.506], ["Hf", 0.7478, 0.7741, 0.851], ["O", 0.7252, 0.728, 0.2345], ["Hf", 0.1162, 0.9523, 0.1389], ["O", 0.6904, 0.21, 0.3669], ["Hf", 0.4345, 0.6233, 0.3525], ["O", 0.4891, 0.7565, 0.2089], ["N", 0.5549, 0.4615, 0.7039], ["O", 0.11, 0.2698, 0.8907], ["Hf", 0.2582, 0.7329, 0.5809], ["Y", 0.1146, 0.332, 0.6973], ["O", 0.1231, 0.6224, 0.5061], ["Hf", 0.3043, 0.9481, 0.3689], ["N", 0.0146, 0.4136, 0.0683], ["O", 0.7756, 0.5048, 0.0528], ["O", 0.1359, 0.7734, 0.1706], ["O", 0.6172, 0.2818, 0.1419], ["O", 0.5136, 0.52, 0.2162], ["O", 0.9858, 0.4197, 0.5578], ["Hf", 0.3894, 0.431, 0.5979], ["O", 0.4121, 0.7756, 0.702], ["O", 0.8198, 0.6152, 0.5239], ["O", 0.4468, 0.9734, 0.9129], ["Hf", 0.0889, 0.4586, 0.4183], ["Hf", 0.9375, 0.5179, 0.9213], ["Hf", 0.0191, 0.1355, 0.336], ["N", 0.9529, 0.0867, 0.5044], ["N", 0.626, 0.7014, 0.9582], ["O", 0.2798, 0.2083, 0.7465], ["Y", 0.9843, 0.6147, 0.6462], ["O", 0.6568, 0.9323, 0.4965], ["O", 0.0117, 0.0621, 0.8173], ["Hf", 0.5753, 0.8423, 0.6305]]}, "run_times": ["r²SCAN and HSE06 on the channel's crystal in our DFT code (8 atoms): 8 s on 16 vCPUs (Intel Xeon).", "melt, quench and vibrations of the glass with PET-MAD, 6 runs (105 atoms): 1,625 to 1,738 s each on 4 vCPUs (AMD EPYC).", "r²SCAN relaxation of the glass in our DFT code, 6 runs (105 atoms): 248 to 1,075 s each on 16 vCPUs (AMD EPYC, Intel Xeon).", "levels of the glass in our DFT code, once with HSE06 and twice with dielectric-dependent PBE0, 6 runs (105 atoms): 567 to 941 s each on 16 vCPUs (AMD EPYC).", "melt and quench of the insulator on the channel with PET-MAD, 10 runs (278 atoms): 1,010 to 2,193 s each on 16 vCPUs (AMD EPYC, Intel Xeon).", "r²SCAN relaxation of the stack in our DFT code, 10 runs (374 atoms): 303 to 658 s each on 16 vCPUs (AMD EPYC, Intel Xeon)."]}